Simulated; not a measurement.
{"formula": "InSbSe3", "space_group": "Pnma", "property": "core-level binding energy in X-ray photoemission", "of": {"line": "Se 3d5/2"}, "method": {"name": "HSE06 without the valence electrons' spin–orbit coupling, with a core electron taken out of one atom in a supercell of 60 atoms, and the valence electrons relaxed (ΔSCF)", "program": "dft", "known_error": "In our tests without moments, this calculation in HSE06 put 15 measured lines of elements past Ti too low by 0.4 to 2.8 eV, so only differences between one element's crystals should be set against measurements."}, "notes": ["The hole leaves the supercell charged. The DFT code adds 0.16 eV for its periodic images, with the electrons' permittivity of 9.6 to 12.1 that it gives in r²SCAN.", "Counted from the valence band's top, an energy tells as much of that top as of the atom's charge, and a spectrum that is counted from the Fermi level would lie higher.", "The sites of Se are numbered as the structure lists them, and a value without a site is the mean over its atoms.", "The energies are the calculation's own, with no measured line to set their scale. In the supercell, the DFT code's search for a lower state of the electrons was off. Satellites, vibrations and surfaces are left out.", "The remaining notes are on the crystal's structure and ground state.", "The gap in r²SCAN+rVV10 is typically 20 to 30% too narrow, by our tests."], "structure": {"cell": {"a": 9.744, "b": 4, "c": 13.904}, "sites": [["In", "4c", 0.1481, 0.25, 0.0454], ["Sb", "4c", 0.0288, 0.25, 0.6429], ["Se", "4c", 0.0048, 0.25, 0.8811], ["Se", "4c", 0.161, 0.25, 0.4771], ["Se", "4c", 0.3065, 0.25, 0.2069]], "relaxed_in": "r²SCAN+rVV10", "starting_structure": "a calculated one from the Materials Project"}, "values": {"binding_energy_from_the_valence_band_top_eV": 52.22, "binding_energy_from_the_valence_band_top_by_site_eV": {"Se1": 51.9, "Se2": 52.3, "Se3": 52.45}, "counted_from": "the valence band's top"}, "ground_state": {"method": "r²SCAN+rVV10", "program": "dft", "energy_above_hull_meV_per_atom": 0, "magnetic_order": "none"}, "notes_on_the_results": {"notes": ["The same calculation in plain r²SCAN gives a mean of 53.42 eV. Part of that difference is the core's own, and alike in all of the element's crystals."]}, "run_times": {"this_property": ["HSE06 single point (20 atoms, 24 k-points): 35 s on 16 vCPUs (AMD EPYC).", "r²SCAN DFPT permittivity and Born charges with their ground state (20 atoms, 63 k-points, further k-points of its own for the field's response): 3.2 min on 16 vCPUs (Intel Xeon).", "pydefect, image-charge correction: 2 s on 4 vCPUs (AMD EPYC).", "HSE06 ΔSCF core-level binding energy from a ground state and a spin-polarised core-hole run, 3 runs (60 atoms, 8 k-points): 99 min to 2.4 h each on 32 vCPUs (Intel Xeon), summing to 5.8 h.", "r²SCAN+rVV10 single point (20 atoms, 24 k-points): 19 s on 4 vCPUs (Intel Xeon).", "r²SCAN single point (20 atoms, 24 k-points): 26 s on 4 vCPUs (Intel Xeon).", "r²SCAN ΔSCF core-level binding energy from a ground state and a spin-polarised core-hole run, 3 runs (60 atoms, 8 k-points): 4.3 to 5.7 min each on 16 vCPUs (Intel Xeon), summing to 15 min.", "Together these used 191 vCPU-hours."]}}